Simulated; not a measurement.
{"formula": "CoNi2Pt", "space_group": "I4/mmm", "property": "optical response and colour of a metal", "method": {"name": "r²SCAN", "program": "dft", "known_error": "In our tests on 21 metals, its reflectance near 633 nm missed the measured one by 4 percentage points in the median, but by 19 to 28 in copper, TiN and AuAl₂, and in an earlier test by 38 in VN."}, "notes": ["The spectrum is that of independent particles, without local fields or spin–orbit coupling. The free electrons' damping isn't calculated, but taken as 0.1 eV. The transitions between bands are smeared by 0.1 eV, and their lifetimes, which would smooth peaks and dips, are left out.", "A reflectance is a flat surface's at normal incidence, and the colour is that of its mirror reflection in daylight. They and ε are means over polarisations. The film is free-standing and has that mean ε, and the sunlight is AM1.5G. The sphere is far smaller than the wavelength, and a value for a range is a mean over photon energy.", "These are the figures of the magnetic order that is given, and can change much with that order. The plasma energy and colour can be far off if the moments are false.", "The lowest plasmon is taken as the first energy at which ε₁ rises through zero with an ε₂ under 2, or under 5 if that zero is sharp.", "The remaining notes are on the crystal's structure and ground state.", "r²SCAN puts the magnetic metals Cr, Fe and Co too low in energy beside many of their compounds, so one that has been made can seem unstable, most of all where that element is among its competing phases.", "r²SCAN can give a metal moments that are too large, or that the real one lacks, and can choose the wrong order."], "caution": "The crystal's structure or ground state is in some doubt; see the notes after the results.", "structure": {"cell": {"a": 3.62, "c": 7.29}, "sites": [["Co", "2a", 0, 0, 0], ["Ni", "4d", 0, 0.5, 0.25], ["Pt", "2b", 0, 0, 0.5]], "relaxed_in": "r²SCAN", "starting_structure": "a calculated one from the Alexandria database"}, "values": {"unscreened_plasma_energy_of_free_electrons_eV": 6.43, "least_unscreened_plasma_energy_over_polarisations_eV": 6.37, "polarisation_of_plasmon_and_onset": "none, as they are those of the mean ε", "lowest_plasmon_eV": null, "interband_onset_eV": null, "reflectance_percent": {"450 nm": 69, "550 nm": 67, "633 nm": 67, "650 nm": 67}, "permittivity_at_633_nm": {"ε1": -11, "ε2": 30}, "interband_ε2": {"0.5 eV": 67, "0.75 eV": 48, "1 eV": 34, "1.25 eV": 34, "1.5 eV": 32, "2 eV": 29, "3 eV": 12, "5 eV": 5.2}, "plasmonic_quality_−ε1/ε2_at_633_nm": 0.38, "colour_CIELAB": {"L*": 86, "a*": 0, "b*": -1, "C*": 1}, "sunlight_absorbed_by_an_opaque_piece_percent": 29, "daylight_through_a_10_nm_film_percent": 15, "width_of_hyperbolic_range_eV": 0.0, "absorption_of_a_small_sphere_in_water_um2_per_um3": {"400 to 700 nm": 11, "700 to 1350 nm": 3.7}, "mean_interband_ε2_from_800_to_2500_nm": 40}, "ground_state": {"method": "r²SCAN", "program": "dft", "energy_above_hull_meV_per_atom": 34, "magnetic_order": "ferromagnetic"}, "notes_on_the_results": {"notes": ["The free electrons' plasma energy is 6.43 eV (6.5 across c and 6.4 along c). The mean ε₁ first rises through zero at 7.80 eV, but with an ε₂ of 3.3 that is too damped to count as a plasmon. With such a loss a zero counts only if its width is under a fifth of its energy, and this one's width is 5.88 eV. The mean ε has no plasmon up to 24 eV.", "The mean ε₂ of the transitions between bands is already over 1 at 0.3 eV, the lowest energy that is looked at, so no onset is given.", "At 633 nm, depending on the polarisation, it reflects 66% across c and 70% along c, a contrast of 4 points.", "The absorption of a small sphere of it in water has no strong, clear peak between 0.5 and 5 eV, but rises to 99 μm² per μm³ by 5 eV. The sphere's plasmon needs ε₁ near −3.5 and a small ε₂.", "From 7.57 eV to 7.85 eV, ε₁ is negative for one polarisation and positive for another. But to count as hyperbolic it has to be larger in size than ε₂ in both, and no such range is 0.05 eV wide. Within that stretch it comes nearest at 7.76 eV, where ε is −0.17 + 3.2i across c and 0.17 + 3.5i along c.", "The remaining notes are on the crystal's structure and ground state.", "Another structure of this formula, one from Alexandria in space group I-4m2, lies 16 meV per atom below the crystal."]}, "run_times": {"this_property": ["r²SCAN single point with independent-particle optics (4 atoms, 4,500 k-points, 2,250-point k-mesh for the optics, 76 bands, k·p interpolation between the k-points, spin-polarised): 2.4 min on 4 vCPUs (Intel Xeon)."]}}